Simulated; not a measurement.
{"formula": "Fe7C3", "space_group": "Pnma", "property": "relaxed structure and ground state", "method": {"name": "r²SCANh", "program": "dft", "in_general": "The crystal is relaxed with density functional theory in a plane-wave PAW code, using r²SCANh, a hybrid of r²SCAN with a tenth of exact exchange, with spin. DFT starts from a learned potential's guess (PET-MAD or PET-OMat) where that lies near the starting structure, and from the starting structure too where the guess goes far. A few collinear magnetic orders are tried wherever a moment survives, and the relaxation keeps the starting symmetry unless such an order lowers it. All this is at 0 K, for perfectly ordered crystals, without zero-point energy, spin–orbit coupling, a Hubbard U or long-range dispersion forces. Here r²SCAN relaxes each crystal first and searches its magnetic orders. r²SCANh then relaxes it again on a coarser k-mesh, and its energy is corrected to the usual mesh by the change that r²SCAN shows between the two. That leaves an error of about 2 meV per atom in an insulator, and up to 20 in a metal. Where both functionals give a crystal no moments and a gap of over 0.15 eV, and r²SCAN shows that the coarser mesh displaces its structure, that is corrected in the same way.", "caveats": ["In a magnetic alloy or element, r²SCANh has several states of the d orbitals, and one of lower symmetry may lie below this one. In our tests in HSE06 one did in four of eight such metals, by 0.04 to 0.21 eV per atom."]}, "notes": ["r²SCANh began from r²SCAN's result, and ran on a coarser k-mesh. Its energy is corrected to the usual mesh by the change that r²SCAN shows between the two, which in a metal leaves it uncertain by 5 to 20 meV per atom."], "structure": {"cell": {"a": 4.481, "b": 6.91, "c": 11.978}, "sites": [["Fe", "4c", 0.0667, 0.25, 0.1247], ["Fe", "4c", 0.2504, 0.25, 0.9172], ["Fe", "4c", 0.2451, 0.25, 0.7077], ["Fe", "8d", 0.0687, 0.0649, 0.3121], ["Fe", "8d", 0.2495, 0.5659, 0.0238], ["C", "4c", 0.4776, 0.25, 0.0644], ["C", "8d", 0.0257, 0.0278, 0.8412]], "relaxed_in": "r²SCANh", "starting_structure": "a calculated one from the Materials Project", "before_relaxation": {"space_group": "Pnma", "cell": {"a": 4.517, "b": 6.857, "c": 11.762}, "sites": [["Fe", "4c", 0.077, 0.25, 0.1279], ["Fe", "4c", 0.2754, 0.25, 0.9123], ["Fe", "4c", 0.3022, 0.25, 0.6994], ["Fe", "8d", 0.058, 0.0637, 0.309], ["Fe", "8d", 0.2476, 0.5663, 0.0162], ["C", "4c", 0.4674, 0.25, 0.0613], ["C", "8d", 0.0436, 0.0261, 0.8521]]}}, "values": {"volume_Å3_per_atom": 9.27, "density_g_per_cm3": 7.65, "formation_energy_eV_per_atom": 0.315, "band_gap_eV": 0.0, "magnetic_order": "ferromagnetic", "net_spin_moment_μB_per_formula_unit": 16.95, "largest_atomic_spin_moment_μB": 2.7}, "measured": ["Measured at an unlisted temperature: a = 4.537 Å, b = 6.892 Å and c = 11.913 Å (Annales de Chimie (Paris), page 353, 1967; COD 1008937). The relaxed volume is 0.4% smaller. Only the cell is compared, since that entry's coordinates are uncertain."], "notes_on_the_results": {"notes": ["Relaxed Fe₇C₃: space group Pnma, 40 atoms in the primitive cell, 9.27 Å³ per atom, 7.65 g/cm³", "Neighbours: Fe1 and Fe4 have 3 C at 1.96 to 2.01 Å and 11 Fe at 2.56 to 2.70 Å. Fe2 has 3 C (1 at 2.04 and 2 at 2.05 Å) and 12 Fe at 2.51 to 2.71 Å. Fe3 and Fe5 have 4 C (2 at 2.05 to 2.07 and 2 at 2.42 to 2.49 Å, the nearest two 96 to 147° apart) and 11 Fe at 2.46 to 2.71 Å. C1 and C2 have 8 Fe (6 at 1.96 to 2.07 and 2 at 2.42 to 2.49 Å).", "Formation energy: 0.315 eV per atom, from ferromagnetic bcc Fe (space group Im-3m) and graphite (space group P6_3/mmc).", "Magnetism: ferromagnetic, with a net moment of 16.95 μB per formula unit (μ₀M = 2.131 T). The moments within atomic spheres, whose radii are about 0.4 of each atom's shortest bond and so grow with it, are Fe1 2.32, Fe2 2.68, Fe3 2.70, Fe4 2.24, Fe5 2.66, C1 −0.14, C2 −0.16 μB. This order is the lowest that a search in r²SCAN found from 41 collinear starts. In r²SCAN itself, the best order with opposed spins lies 45 meV per Fe above parallel spins.", "A second start, with a U on the open shells, didn't converge in at least one of the states that were compared. So a lower state may have been missed, which can lie 0.2 eV per atom below this one. In a magnetic alloy or element, r²SCANh has several states of the d orbitals, and one of lower symmetry may lie below this one. In our tests in HSE06 one did in four of eight such metals, by 0.04 to 0.21 eV per atom.", "r²SCAN had relaxed the crystal to 9.12 Å³ per atom.", "Band gap (r²SCANh): none, so it is a metal."]}, "run_times": {"this_calculation": ["The learned potential PET-OMat, first guess at the structure, which DFT may not use (40 atoms): 9 s on 4 vCPUs (AMD EPYC).", "r²SCAN single point, 50 runs: from 13 s (40 atoms, 30 k-points, spin-polarised) to 6.6 min (40 atoms, 240 k-points, spin-polarised) on 16 vCPUs, summing to 51 min.", "r²SCAN relaxation, 4 runs (40 atoms, spin-polarised): from 2.0 min (126 k-points, 7 steps) to 2.8 min (96 k-points, 9 steps) on 16 vCPUs (AMD EPYC), summing to 9.7 min.", "r²SCANh single point, 3 runs (40 atoms, 30 k-points, spin-polarised): 12 to 14 min each on 32 vCPUs (AMD EPYC), summing to 39 min.", "r²SCANh single point, with its SCF unconverged, 2 runs (40 atoms, 30 k-points, spin-polarised): 6.8 to 13 min each on 32 vCPUs.", "r²SCANh relaxation, 2 runs (40 atoms, 30 k-points, spin-polarised): 55 min (10 steps) and 90 min (13 steps) on 32 vCPUs (AMD EPYC).", "Together these used 125 vCPU-hours."]}}